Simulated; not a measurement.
{"formula": "CaCo2F6", "space_group": "P-31m", "property": "infrared spectrum", "method": {"name": "r²SCAN+U (U = 2.3 eV on Co), from the harmonic vibrations at Γ and the Born charges, with those charges from Berry phases, and with the electronic permittivity in HSE06", "program": "dft", "known_error": "In our tests of r²SCAN on 200 measured infrared and Raman lines of 41 crystals, half of the frequencies were within 1.6% and nine in ten within 7%, soft ones worst, but no intensity was compared with a measurement; none of those tests was on a magnet."}, "notes": ["In our tests HSE06's electronic permittivity was 5% below the measured one in MnO, and 7 to 25% below PBEsol+U's in four oxides.", "By symmetry, the optical modes are 2A1g + 4Eg, seen in Raman spectra alone; 3A2u + 4Eu, seen in infrared spectra alone; and A1u + 2A2g, seen in neither.", "Only a few kinds of bond are examined in naming a mode's motion, so it may also stretch others.", "The lines are at their harmonic, transverse frequencies. Stability away from Γ wasn't calculated. Intensities are areas, averaged over directions and for a mole of the formula as it's written. A relative one has the largest as 100, and is null where symmetry forbids the line. Brackets give the direction of the field that is absorbed. Only the main shares of the kinetic energy are given.", "The remaining notes are on the crystal's structure and ground state.", "In our tests on five chlorides and bromides, the gap in r²SCAN with a U was up to 1.5 eV too narrow. We have tested no fluoride, whose gap may be several eV too narrow.", "r²SCAN+U can choose the wrong magnetic order, or give one to a crystal that really has none."], "caution": "The crystal's structure or ground state is in some doubt; see the notes after the results.", "values": {"infrared_active_lines": 7, "strongest_line_cm-1": 368, "its_intensity_km_per_mol": 1173, "total_intensity_km_per_mol": 2120, "highest_polar_longitudinal_frequency_cm-1": 514, "lines": [{"frequency_cm-1": 114, "symmetry": "A2g", "relative_intensity": null, "raman_active": false, "kinetic_energy": "Co 84%, F 16%"}, {"frequency_cm-1": 119, "symmetry": "A2u (∥ c)", "relative_intensity": 10, "raman_active": false, "kinetic_energy": "F 76%, Ca 22%"}, {"frequency_cm-1": 147, "symmetry": "Eg", "relative_intensity": null, "raman_active": true, "kinetic_energy": "F 94%"}, {"frequency_cm-1": 188, "symmetry": "Eu (⊥ c)", "relative_intensity": 16, "raman_active": false, "kinetic_energy": "F 86%"}, {"frequency_cm-1": 227, "symmetry": "Eu (⊥ c)", "relative_intensity": 5, "raman_active": false, "kinetic_energy": "Ca 63%, Co 19%, F 18%"}, {"frequency_cm-1": 245, "symmetry": "A1g", "relative_intensity": null, "raman_active": true, "kinetic_energy": "F 100%"}, {"frequency_cm-1": 250, "symmetry": "Eg", "relative_intensity": null, "raman_active": true, "kinetic_energy": "Co 73%, F 27%"}, {"frequency_cm-1": 277, "symmetry": "A2u (∥ c)", "relative_intensity": 0, "raman_active": false, "kinetic_energy": "Ca 57%, Co 34%"}, {"frequency_cm-1": 280, "symmetry": "Eg", "relative_intensity": null, "raman_active": true, "kinetic_energy": "F 96%", "motion": "stretches Co–F"}, {"frequency_cm-1": 324, "symmetry": "Eu (⊥ c)", "relative_intensity": 4, "raman_active": false, "kinetic_energy": "F 84%", "motion": "stretches Co–F"}, {"frequency_cm-1": 336, "symmetry": "A2g", "relative_intensity": null, "raman_active": false, "kinetic_energy": "F 84%, Co 16%", "motion": "stretches Co–F"}, {"frequency_cm-1": 362, "symmetry": "A2u (∥ c)", "relative_intensity": 46, "raman_active": false, "kinetic_energy": "F 73%, Co 20%", "motion": "stretches Co–F"}, {"frequency_cm-1": 368, "symmetry": "Eu (⊥ c)", "relative_intensity": 100, "raman_active": false, "kinetic_energy": "F 70%, Co 25%", "motion": "stretches Co–F"}, {"frequency_cm-1": 408, "symmetry": "Eg", "relative_intensity": null, "raman_active": true, "kinetic_energy": "F 83%, Co 17%", "motion": "stretches Co–F"}, {"frequency_cm-1": 408, "symmetry": "A1u", "relative_intensity": null, "raman_active": false, "kinetic_energy": "F 100%", "motion": "stretches Co–F"}, {"frequency_cm-1": 463, "symmetry": "A1g", "relative_intensity": null, "raman_active": true, "kinetic_energy": "F 100%", "motion": "stretches Co–F"}]}, "structure": {"cell": {"a": 5.313, "c": 4.817}, "sites": [["Ca", "1a", 0, 0, 0], ["Co", "2d", "1/3", "2/3", 0.5], ["F", "6k", 0.3475, 0, 0.2757]], "relaxed_in": "r²SCAN+U (U = 2.3 eV on Co)", "starting_structure": "a calculated one from the Alexandria database"}, "ground_state": {"method": "r²SCAN+U", "program": "dft", "energy_above_hull_meV_per_atom": 26, "magnetic_order": "ferromagnetic", "kind_of_order_is_decided_in_this_method": false}, "notes_on_the_results": {"notes": ["The Born charges, as means over directions and each element's atoms, are 2.45 for Ca, 2.11 for Co and −1.11 for F. A line's dipole needn't follow from the mean Born charges, since their principal values run from −1.41 to −0.67 for F.", "The remaining notes are on the crystal's structure and ground state.", "The magnetic order is undecided, since the lowest states are too close to rank with confidence.", "The gap depends on the order: in r²SCAN+U and on the same k-points, another state, with opposed spins and no net moment, has a gap that is 0.05 eV wider."]}, "run_times": {"this_property": ["r²SCAN+U finite-difference Γ-point phonons with their ground state (9 atoms, 96 k-points, spin-polarised): 1.9 min on 16 vCPUs (AMD EPYC).", "r²SCAN+U single point with Berry-phase polarisation, 7 runs (9 atoms, 5×5×5 k-mesh, spin-polarised): 10 to 39 s each on 4 vCPUs (AMD EPYC), summing to 3.2 min.", "HSE06 single point (9 atoms, 3×3×3 k-mesh, spin-polarised): 22 s on 16 vCPUs (AMD EPYC).", "HSE06 DFPT permittivity and Born charges with their ground state (9 atoms, 3×3×3 k-mesh, further k-points of its own for the field's response, spin-polarised): 81 s on 16 vCPUs (AMD EPYC).", "Together these used 70 vCPU-minutes."]}}